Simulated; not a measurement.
{"formula": "Cs4In2S5", "space_group": "P-1", "property": "refractive index and optical absorption", "method": {"name": "r²SCAN+rVV10 by independent particles, moved to HSE06's gap, without excitons, local fields, phonons or spin–orbit coupling", "program": "dft", "known_error": "In our tests on 54 crystals with direct gaps over 1.2 eV, it missed the refractive index measured below the gap by 3% on average, while Abbe numbers were about a quarter too high, and absorption near the edge was often only half the measured."}, "notes": ["The onsets share the error of HSE06's gap. In our tests on 150 semiconductors to which it gave 1 to 4 eV, HSE06 missed the measured gap by 0.3 eV on average, and was up to about 1 eV too narrow in ionic ones.", "The remaining notes are on the crystal's structure and ground state.", "The gap in r²SCAN+rVV10 is typically 20 to 30% too narrow, by our tests."], "values": {"refractive_index_at_long_wavelengths": 2.0, "electronic_permittivity": 4.01, "refractive_index_at_589_nm": 2.08, "refractive_index_at_589_nm_by_polarisation": {"at 11° from a": 2.04, "nearly perpendicular to the ac plane": 2.07, "at 32° from c": 2.13}, "birefringence_at_long_wavelengths": 0.078, "birefringence_at_589_nm": 0.093, "abbe_number": 17, "onset_of_direct_absorption_at_1_per_μm_eV": 3.49, "onset_above_band_gap_eV": 0.21, "onset_of_direct_absorption_at_10_per_μm_eV": 4.12, "direct_absorption_at_589_nm_per_μm": 0, "efficiency_of_an_ideal_solar_cell_0.5_μm_thick_by_direct_absorption_percent": 1.5}, "structure": {"cell": {"a": 7.738, "b": 9.718, "c": 11.177, "alpha": 73.41, "beta": 69.43, "gamma": 84.21}, "sites": [["Cs", "2i", 0.0076, 0.2885, 0.4084], ["Cs", "2i", 0.0413, 0.6863, 0.0468], ["Cs", "2i", 0.2649, 0.9734, 0.1618], ["Cs", "2i", 0.3681, 0.3239, 0.5957], ["In", "2i", 0.3827, 0.9106, 0.6675], ["In", "2i", 0.4664, 0.497, 0.1587], ["S", "2i", 0.2278, 0.0172, 0.8455], ["S", "2i", 0.2422, 0.608, 0.3149], ["S", "2i", 0.2904, 0.0099, 0.4629], ["S", "2i", 0.3204, 0.6453, 0.7295], ["S", "2i", 0.3348, 0.3494, 0.0603]], "relaxed_in": "r²SCAN+rVV10", "starting_structure": "a calculated one from the Materials Project"}, "ground_state": {"method": "r²SCAN+rVV10", "program": "dft", "energy_above_hull_meV_per_atom": 0, "magnetic_order": "none"}, "notes_on_the_results": {"notes": ["Every transition is moved up by 0.60 eV, which makes the least direct gap 3.28 eV, as in HSE06. That is also its band gap.", "The transition across r²SCAN+rVV10's least direct gap, at Γ, is weak: its Kane energy 2|p|²/m is 0.55 eV, as a mean over polarisations. The first transition at that point whose mean Kane energy is 1 eV or more lies 0.30 eV higher.", "Some polarisation reaches 1 per μm at 3.35 eV, and at 3.72 eV all of them do, a spread of 0.37 eV. The first polarisation lies at 52° from a and the last at 22° from c, 73° apart.", "Up to 10 eV, the mean ε₂, smoothed, has a peak of 6.2 at 6.8 eV."]}, "run_times": {"this_property": ["HSE06 single point with band energies (22 atoms, 12 k-points, bands at 4 k-points): 38 s on 32 vCPUs (AMD EPYC).", "r²SCAN+rVV10 single point with independent-particle optics, 2 runs (22 atoms, 36 k-points): 33 s (1 k-point for the optics, 52 empty bands) and 11 min (129 empty bands) on 16 vCPUs (AMD EPYC).", "Together these used 3.4 vCPU-hours."]}}